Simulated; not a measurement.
{"formula": "HgGeS", "space_group": "P3m1", "property": "relaxed structure and formation energy", "method": {"name": "r²SCAN+rVV10", "program": "our DFT code", "known_error": "On layered crystals in our tests, it missed measured formation enthalpies by 0.08 eV per atom and volumes by 1.9% on average. Its competing phases and elements may have used any of our builds. Put on one zero, their energies agreed within 0.13 meV per atom in nine of ten, but about one magnetic run in fifty ended in another state."}, "notes": ["The values with spin–orbit coupling rest on a further run, with no atom moved. All the others leave it out. In our tests on six compounds, our DFT code and VASP differed by 0.01 eV per atom on average in the coupling's effect on the formation energy.", "The hull is built from a list of measured and predicted phases of these elements, in the same method. Most of those were relaxed by a learned potential and then loosely by DFT, which in a few left the potential's cell as it was.", "Without spin–orbit coupling, a narrow gap in r²SCAN+rVV10 of a compound of Sb, Te, Hg or Tl can be too wide as well as too narrow."], "values": {"formation_energy_eV_per_atom": -0.117, "energy_above_hull_meV_per_atom": 83, "cohesive_energy_eV_per_atom": 2.74, "band_gap_eV": 0.79, "gap_is_direct": false, "least_direct_gap_eV": 1.53, "density_g_per_cm3": 6.76, "volume_Å3_per_atom": 25.01, "magnetic_order": "none", "formation_energy_with_spin_orbit_eV_per_atom": -0.095, "band_gap_with_spin_orbit_eV": 0.71, "least_direct_gap_with_spin_orbit_eV": 1.47, "dimensions_of_bonding": 2, "is_polar": true, "nearest_neighbours_Å": {"Ge–S": 2.4, "Hg–Hg": 3.44}, "neighbours": {"Hg": "6 Hg at 3.44 Å", "Ge": "3 S at 2.40 Å [GeS₃ trigonal pyramid]", "S": "3 Ge at 2.40 Å"}, "shortest_distances_of_other_pairs_Å": {"Ge–Ge": 3.44, "Hg–Ge": 3.53}, "lowest_mixture_of_other_formulas": [{"formula": "GeS2", "space_group": "I-42d", "share_of_atoms": 0.5, "formation_energy_eV_per_atom": -0.399, "structure_is_from": "the Materials Project"}, {"formula": "Hg", "share_of_atoms": 0.333}, {"formula": "Ge", "share_of_atoms": 0.167}], "energy_above_that_mixture_meV_per_atom": 83}, "structure": {"cell": {"a": 3.438, "c": 7.331}, "sites": [["Hg", "1a", 0, 0, 0], ["Ge", "1b", "1/3", "2/3", 0.3986], ["S", "1c", "2/3", "1/3", 0.5833]], "relaxed_in": "r²SCAN+rVV10", "before_relaxation": {"source": "a calculated one from the Alexandria database", "space_group": "P3m1", "cell": {"a": 3.51, "c": 7.795}, "sites": [["Hg", "1a", 0, 0, 0], ["Ge", "1b", "1/3", "2/3", 0.3802], ["S", "1c", "2/3", "1/3", 0.5539]]}}, "notes_on_the_results": {"notes": ["DFT reaches this structure both by itself and after a learned potential has taken the relaxation's first steps. No distortion of lower symmetry was looked for, except any that an order of spins or orbitals brings, so the crystal may be unstable against one.", "Through its 3 S, Ge shares corners with 6 Ge (Ge–S–Ge 91°). That count leaves out Hg.", "The strongest bonds, judged by their lengths, form layers, and the shortest contact between those is Hg–Ge at 3.53 Å.", "The formation energy is relative to solid Hg, diamond Ge and orthorhombic S₈.", "Another structure of this formula, one from Alexandria in space group Pmmn, is level with the crystal, and its volume is about 5% smaller.", "No moments survive from a start with parallel spins.", "The band gap is indirect, from a point near k = (0.05, 0.05, 0) to M. The least direct gap lies at K. Here k is in the reciprocal axes of the conventional cell."]}, "run_times": {"relaxation_and_ground_state": ["The learned potential PET-MAD, first guess at the structure, which DFT may not use (3 atoms): 11 s on 4 vCPUs (AMD EPYC).", "Our DFT code, r²SCAN+rVV10 single point, 3 runs (3 atoms): from 5 s (144 k-points, spin-polarised) to 5 s (196 k-points) on 4 vCPUs (AMD EPYC), summing to 15 s.", "Our DFT code, r²SCAN+rVV10 relaxation, 5 runs (3 atoms): from 6 s (72 k-points, 7 steps) to 11 s (605 k-points, 4 steps) on 4 vCPUs (AMD EPYC), summing to 39 s.", "Our DFT code, r²SCAN+rVV10 single point with band energies, 3 runs (3 atoms, 405 k-points): from 6 s (bands at 21 k-points) to 9 s (bands at 214 k-points) on 4 vCPUs (AMD EPYC), summing to 22 s.", "Our DFT code, r²SCAN+rVV10+SOC single point with band energies (3 atoms, 196 k-points, bands at 11 k-points): 8 s on 4 vCPUs (AMD EPYC).", "Together these used 6.3 vCPU-minutes."]}}